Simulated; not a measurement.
{"formula": "Hf2V3Pt", "space_group": "R-3m", "property": "magnetic ground state among collinear orders", "method": {"name": "r²SCAN", "program": "dft", "known_error": "On metals of V to Ni other than oxides and halides in our tests, it told rightly whether a magnet has a net moment or is an antiferromagnet in 82 of 96, made strong magnets' net moments 14% too large on average, and gave moments to 13 of 22 that have no magnetic order. Its competing phases and elements may have used one too. Put on one zero, their energies agreed within 0.13 meV per atom in nine of ten, but about one magnetic run in fifty ended in another state."}, "notes": ["The values leave out spin–orbit coupling."], "structure": {"cell": {"a": 5.082, "c": 13.086}, "sites": [["Hf", "6c", 0, 0, 0.3749], ["V", "9d", 0.5, 0, 0.5], ["Pt", "3a", 0, 0, 0]], "relaxed_in": "r²SCAN", "starting_structure": "a calculated one from the Alexandria database"}, "values": {"magnetic_order": "none", "kind_of_order_is_decided_in_this_method": true, "net_moment_μB_per_formula_unit": 0.0}, "ground_state": {"method": "r²SCAN", "program": "dft", "energy_above_hull_meV_per_atom": 0}, "notes_on_the_results": {"notes": ["No lower state came from starting with parallel or opposed spins. The first, coarse run had moments, which died in the relaxation."]}}